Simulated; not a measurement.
{"formula": "Na2DyMoO4(PO4)", "space_group": "Ibca", "property": "lattice thermal conductivity", "of": {"temperature_K": 300}, "method": {"name": "the phonons' Boltzmann equation by relaxation times, with three-phonon and isotope scattering, and wave-like tunnelling between branches, on forces from r²SCAN", "program": "Our DFT code and phono3py 4.13, with our own scripts for the force constants", "known_error": "In our tests near 300 K, some in PBEsol, crystals that were too anharmonic for this method or had imaginary modes came out at 0.3 to 4 times the measured value."}, "notes": ["The crystal is taken as perfectly ordered, and any mixing of its elements on one kind of site, as in a solid solution, would usually lower the conductivity, and greatly if their masses differ widely.", "The 4f levels that are held in the core, which scatter phonons in a real crystal, are left out.", "Wavevectors q are in the reciprocal axes of the conventional cell.", "Our tests of these vibrations against measurement had no crystal with a partly filled 4f shell in the core.", "The remaining notes are on the crystal's structure and ground state.", "Dy is calculated as trivalent, with its 4f electrons held in the core, so their moment and levels are left out. Its PAW file is pslibrary's, regenerated with an added f projector that was set by agreement with VASP.", "The gap in r²SCAN is usually too narrow, but the 4f levels that are left out, above all Pr's and Tb's, can really lie inside a wide gap, and make the real one narrower still."], "caution": "Some of these results are doubtful; see the notes after them.", "structure": {"cell": {"a": 6.883, "b": 12.072, "c": 17.924}, "sites": [["Na", "16f", 0.009, 0.0522, 0.1539], ["Dy", "8d", 0.25, 0.3208, 0], ["Mo", "8e", 0, 0.25, 0.3214], ["P", "8d", 0.25, 0.0681, 0], ["O", "16f", 0.0371, 0.1299, 0.768], ["O", "16f", 0.0749, 0.1474, 0.0075], ["O", "16f", 0.2093, 0.228, 0.3781], ["O", "16f", 0.2386, 0.0077, 0.5686]], "relaxed_in": "r²SCAN", "starting_structure": "a calculated one from the Materials Project"}, "values": {"conductivity_W_per_m_K": null}, "ground_state": {"method": "r²SCAN", "program": "our DFT code", "energy_above_hull_meV_per_atom": 22, "magnetic_order_without_4f_moments": "none"}, "notes_on_the_results": {"notes": ["The conductivity isn't settled, since the fitted force constants give imaginary phonons, among them one of 21i cm⁻¹ at the zone-boundary point q = (0, 0, 1) (in the Brillouin zone of Ibca), with 41% of its kinetic energy on Na, 25% on Mo and 21% on O, so the crystal may be unstable at 0 K in this method, though the error from the fit or the k-points can be as large in a soft mode.", "With the imaginary modes simply left out, phono3py gives 0.75 W/(m K) at 300 K, as a mean over directions, with principal values from 0.73 to 0.78. That is by relaxation times and tunnelling, and without four-phonon scattering. It may be far off, and counts as no value. In our test in DFT, five real crystals with modes of up to 110i cm⁻¹ came out at 0.3 to 1.9 times their measured conductivities.", "Its harmonic spectrum, by frozen waves, leaves it unsettled whether any mode is imaginary. The lowest came out at 12i cm⁻¹ at q = (1/3, 0, 1)."]}, "run_times": {"this_property": ["Drawing of randomly displaced supercells: 4 s on 4 vCPUs (AMD EPYC).", "Our DFT code, r²SCAN single point, 40 runs: from 14 s (156 atoms, 1 k-point) to 2.0 min (260 atoms, 4 k-points) on 16 vCPUs (Intel Xeon), summing to 35 min.", "Our DFT code, r²SCAN DFPT permittivity and Born charges with their ground state (52 atoms, 16 k-points): 11 min on 16 vCPUs (Intel Xeon).", "phono3py, harmonic phonons, after a fit of force constants to given forces (52 atoms, 90 q-points): 4.0 min on 16 vCPUs (Intel Xeon).", "phono3py, phonon Boltzmann transport by relaxation times with three-phonon scattering, after a fit of force constants to given forces (52 atoms, 90 q-points): 8.4 min on 16 vCPUs (Intel Xeon).", "Together these used 16 vCPU-hours."]}}